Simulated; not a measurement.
{"formula": "La3IrZn", "space_group": "Fmmm", "property": "Mössbauer parameters", "of": {"nucleus": "193Ir"}, "method": {"name": "r²SCAN", "program": "dft", "known_error": "These runs use's own PAW data, which differ from the ground state's."}, "notes": ["Spin–orbit coupling is left out, which can move the gradients at and beside Ir. In our tests it moved some heavy elements' by next to nothing, and Bi's in Bi₂Se₃ by over half."], "structure": {"cell": {"a": 6.607, "b": 9.783, "c": 16.586}, "sites": [["La", "8i", 0, 0, 0.2006], ["La", "16m", 0, 0.193, 0.4019], ["Ir", "8f", 0.25, 0.25, 0.25], ["Zn", "8g", 0.1853, 0, 0]], "relaxed_in": "r²SCAN", "starting_structure": "a calculated one from the Alexandria database"}, "values": {"sites": {"Ir": {"isomer_shift_mm_per_s": 2.24, "quadrupole_splitting_mm_per_s": 1.05, "Vzz_1e21_V_per_m2": 6.74, "asymmetry": 0.23, "Vzz_axis": "along b"}}}, "ground_state": {"method": "r²SCAN", "program": "dft", "energy_above_hull_meV_per_atom": 59, "magnetic_order": "none"}, "notes_on_the_results": {"notes": ["The parameters are for atoms at rest. Velocities are for the γ ray of 73 keV. The splitting has the sign of eQVzz, for the ground level's tabulated quadrupole moment Q of +751 mb (Stone, IAEA, INDC(NDS)-0833, 2021).", "By Löwdin's projections in the DFT code, Ir's d orbitals hold 8.04 electrons, and dxy + dx²−y² − (dxz + dyz)/2 − dz² is −0.10, with z along the axis of Vzz. These counts move charge from anions to cations, so they compare only between sites with like neighbours, and to about 0.03 electron. A positive imbalance makes Vzz more positive, but uneven p orbitals, which aren't counted, often outweigh it.", "The isomer shift is against Ir metal, from the density at the nucleus by a straight line that is fitted to the measured shifts of 7 sites. So few sites make the known error itself unsure, and five of them are complex ions, which we calculated in salts of our own choice."]}, "run_times": {"this_property": ["r²SCAN single point with electric field gradients (10 atoms, 1,500 k-points): 2.4 min on 4 vCPUs (Intel Xeon).", "r²SCAN single point with electric field gradients on a coarser k-mesh as a check (10 atoms, 720 k-points): 83 s on 4 vCPUs (Intel Xeon).", "r²SCAN single point (10 atoms, 300 k-points): 42 s on 4 vCPUs (AMD EPYC).", "Together these used 18 vCPU-minutes."]}}